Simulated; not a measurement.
{"formula": "Cs2TlCaCl5", "space_group": "P4/mmm", "property": "refractive index and optical absorption", "method": {"name": "r²SCAN+rVV10 by independent particles, moved to HSE06's gap, without excitons, local fields, phonons or spin–orbit coupling", "program": "dft", "known_error": "In our tests on 54 crystals with direct gaps over 1.2 eV, it missed the refractive index measured below the gap by 3% on average, while Abbe numbers were about a quarter too high, and absorption near the edge was often only half the measured."}, "notes": ["If p, d or f levels of Tl form a band edge, spin–orbit coupling mixes them, which can shrink the spread between polarisations.", "The onsets share the error of HSE06's gap. In our tests on ten halides of Tl or Pb, HSE06 without spin–orbit coupling missed the measured gap by 0.3 eV on average, either way.", "In our tests on five halides of Tl or Pb, HSE06's gap with the coupling was 0.4 to 1.0 eV narrower than the measured one.", "The remaining notes are on the crystal's structure and ground state.", "Without spin–orbit coupling, the gap in r²SCAN+rVV10 of a halide of Tl or Pb is typically about 10% too narrow.", "With spin–orbit coupling a gap in r²SCAN+rVV10 is usually too narrow, so it needn't be nearer the real one than the gap without."], "caution": "Some of these results are doubtful; see the notes after them.", "structure": {"cell": {"a": 5.219, "c": 11.706}, "sites": [["Cs", "2g", 0, 0, 0.2851], ["Tl", "1c", 0.5, 0.5, 0], ["Ca", "1d", 0.5, 0.5, 0.5], ["Cl", "1a", 0, 0, 0], ["Cl", "2e", 0, 0.5, 0.5], ["Cl", "2h", 0.5, 0.5, 0.2653]], "relaxed_in": "r²SCAN+rVV10", "starting_structure": "a calculated one from the Alexandria database"}, "values": {"refractive_index_at_long_wavelengths": 1.69, "electronic_permittivity": 2.86, "refractive_index_at_589_nm": 1.72, "refractive_index_at_589_nm_by_polarisation": {"across c": 1.72, "along c": 1.74}, "birefringence_at_long_wavelengths": 0.023, "birefringence_at_589_nm": 0.022, "abbe_number": 31, "onset_of_direct_absorption_at_1_per_μm_eV": 4.59, "onset_above_band_gap_eV": 0.01, "onset_of_direct_absorption_at_10_per_μm_eV": 5.09, "direct_absorption_at_589_nm_per_μm": 0, "efficiency_of_an_ideal_solar_cell_0.5_μm_thick_by_direct_absorption_percent": 0.0}, "ground_state": {"method": "r²SCAN+rVV10", "program": "dft", "energy_above_hull_meV_per_atom": 60, "magnetic_order": "none"}, "notes_on_the_results": {"notes": ["Every transition is moved up by 0.69 eV, which makes the least direct gap 4.58 eV, as in HSE06. That is also its band gap.", "The transition across r²SCAN+rVV10's least direct gap, at R, is allowed: its Kane energy 2|p|²/m is 1.18 eV, as a mean over polarisations (1.8 across c and 0.00 along c).", "Some polarisation reaches 1 per μm at 4.58 eV, and at 5.39 eV all of them do, a spread of 0.80 eV. By axis, it is first reached at 4.58 eV across c and 5.39 eV along c.", "Up to 12 eV, the mean ε₂, smoothed by 0.1 eV, has 5 peaks, of which the lowest in energy and the most prominent are 1.5 at 5.4 eV, 1.8 at 6.2 eV, 2.5 at 7.3 eV and 3.4 at 9.7 eV.", "Spin–orbit coupling, which is left out, narrows the least direct gap by 0.29 eV, and may move the onsets by as much."]}, "run_times": {"this_property": ["HSE06 single point with band energies (9 atoms, 16 k-points, bands at 2 k-points): 10 s on 16 vCPUs (Intel Xeon).", "r²SCAN+rVV10 single point with independent-particle optics (9 atoms, 64 k-points, 98 bands, k·p interpolation between the k-points): 33 s on 4 vCPUs (Intel Xeon).", "r²SCAN+rVV10 single point with independent-particle optics (9 atoms, 64 k-points, 1 k-point for the optics, 31 empty bands): 23 s on 4 vCPUs (Intel Xeon).", "Together these used 6.4 vCPU-minutes."]}}